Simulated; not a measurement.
{"formula": "Ba2Au12Ga7", "space_group": "P-3", "property": "orbital make-up of the electronic states", "method": {"name": "r²SCAN, with Löwdin's projections of the states", "program": "our DFT code", "known_error": "In our tests on 61 crystals, our DFT code and VASP agreed within 0.05 eV on a centre and 1 point on a share nine times in ten, but another choice of orbitals often changes a share by 10 to 60% of itself, and typically moves a centre by 0.1 eV, or by 0.3 for an early metal's d and 0.7 for a metal's p."}, "notes": ["Our DFT code projects the states on free atoms' orbitals, made orthogonal by Löwdin's method, and our own script averages over energy, so counts and shares are approximate.", "A shell's centre is the mean energy of the middle 80% of its filled states, over all its element's atoms, and its marks are the means around their 10% and 90% points. Its count includes its share of the bonds, so a formally empty shell has one too.", "Energies are from the Fermi level, and states are counted down to −12 eV, or −17 for Ba 5p, Ga 4s and Ga 4p. A shell may have gaps between its marks, so its centre is a mean and needn't be a level. Weight in a distant band can pull a mark far out, and the centre too.", "Densities of states are of both spins, and are converged to about 5%, except beside narrow peaks and in dips. Those at the Fermi level are averaged over about 0.1 eV, so beside a steep edge they take in its tail.", "The rest of the states lies in shells that aren't named, such as most elements' outer s, or in no orbital, as between the atoms. Most metals' empty p shells aren't projected on, so their neighbours' counts and shares take in part of that weight.", "The empty d shell of Ba is projected on for the shares, and not for the counts.", "The d shell of Ba is wide enough to take in part of the neighbours' states, so its weight at the Fermi level can be too high.", "These states are calculated without spin–orbit coupling, which would split Au 5d and Ba 5p."], "values": {"filled_shells": {"Ba 5p": {"electrons_per_atom": 6.0, "centre_eV": -13.54, "lower_mark_eV": -13.6, "upper_mark_eV": -12.5}, "Au 5d": {"electrons_per_atom": 9.6, "centre_eV": -4.77, "lower_mark_eV": -6.2, "upper_mark_eV": -3.4}, "Ga 4s": {"electrons_per_atom": 1.5, "centre_eV": -6.38, "lower_mark_eV": -9.1, "upper_mark_eV": -1.1}, "Ga 4p": {"electrons_per_atom": 2.4, "centre_eV": -3.63, "lower_mark_eV": -7.2, "upper_mark_eV": -0.5}}, "states_at_the_fermi_level_per_eV_per_atom": 0.42, "mean_states_per_eV_per_atom_in_ranges_from_the_fermi_level": {"−1.5 to 0 eV": 0.33, "−0.3 to 0 eV": 0.35, "0 to 0.3 eV": 0.41, "0 to 1.5 eV": 0.33}, "shares_at_the_fermi_level_percent": {"Ga 4p": 46, "Au 5d": 15, "Ba 5d": 13, "Ga 4s": 9, "the rest": 16}, "states_at_the_fermi_level_per_eV_per_atom_of_its_element": {"Ba 5d": 0.57, "Au 5d": 0.11, "Ga 4s": 0.11, "Ga 4p": 0.58}}, "structure": {"cell": {"a": 10.351, "c": 4.562}, "sites": [["Ba", "2d", "1/3", "2/3", 0.2623], ["Au", "6g", 0.0659, 0.4488, 0.742], ["Au", "6g", 0.1257, 0.8705, 0.2989], ["Ga", "1a", 0, 0, 0], ["Ga", "6g", 0.1019, 0.7163, 0.7893]], "relaxed_in": "r²SCAN", "starting_structure": "a calculated one from the Alexandria database"}, "ground_state": {"method": "r²SCAN", "program": "our DFT code", "energy_above_hull_meV_per_atom": 55, "magnetic_order": "none"}, "notes_on_the_results": {"notes": ["Within 1.5 eV of the Fermi level the density of states, per eV and atom and averaged over about 0.1 eV, is highest (0.42) at +0.15 eV. Within 1.5 eV of the Fermi level it is lowest (0.25) at +1.25 eV."]}, "run_times": {"this_property": ["Our DFT code, r²SCAN single point with density of states, 2 runs (21 atoms, 128 k-points, 960-point k-mesh for the density of states): 2.7 to 3.8 min each on 16 vCPUs (Intel Xeon).", "Of these, the runs added for the analysis of the shells (methods run: r²SCAN) used 44 vCPU-minutes.", "Of these, the runs added for the analysis of the Fermi level (methods run: r²SCAN) used 61 vCPU-minutes.", "A calculation may also rest on runs that weren't added for it."]}}